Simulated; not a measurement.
{"material": "amorphous SiO₂/largely crystalline HfO₂ with an oxide layer of 50% Ba and 50% Li", "family": "dipole layers between amorphous silica and largely crystalline hafnia", "design": {"dopant": "Li", "codopant": "Ba", "share": 50}, "added_cations_1e14_per_cm2": {"Ba": 3.63, "Li": 3.63}, "method": "Learned potentials made this structure. NEP89 quenched the two films, and PET-MAD relaxed them, and then, with every mass set to 25 u, melted the middle of the stack at 5000 K, held it at 3200 K for 4.5 ps, cooled it to 1400 K in 9 ps and then to 100 K, and relaxed it. r²SCAN at 500 eV (PAW, Γ point, dipole correction) then relaxed it for up to 12 steps, towards 0.12 eV/Å. Atoms tagged 0 stayed where the potentials put them, and those tagged 2 moved as one body. The undoped stacks' and crystalline oxides' values were calculated beforehand in the DFT code, with the same PAW files. A threshold shift is the vacuum step of a blank, which is the same stack with a layer of HfO₂, less this stack's.", "check_against_measurements": "This method missed its check: for six elements, differences between mean shifts were 0.32 V off, where 0.25 was allowed and predicting no change gives 0.44. That supports a large change's direction, and not its size. The other quantities are unchecked. No measured shift was compared for Ba. No measured shift was compared for Li.", "limits": "There is no silicon channel, gate metal or fixed charge, and the layer was put at the interface by hand. The potentials have no explicit long-range electrostatics. PET-MAD's energies favour large dipoles more than r²SCAN's do, so it probably exaggerates differences between layers. The slab's free faces can set its gap. The melt's height is fixed by an assumed volume for each oxide, which the added thickness mostly repeats.", "note": "This is one small glass. Its step scatters from glass to glass by 0.6 to 1.2 V, depending on the layer, so only the mean of many is a prediction. A state's shares are as the DFT code divides it among the atoms, and another division would give other shares.", "zero_of_the_shifts": "The blank only adds HfO₂ to HfO₂, which should shift nothing, yet its vacuum step lies 0.26 ± 0.05 V from that of the stack with no layer, for an unknown cause. So the zero of these shifts is unsure by about that much, and those from the blank were mostly more negative than the measured ones.", "threshold_shift_of_all_cells_V": {"mean": -1.158, "standard_error": 0.077, "cells": 126, "mean_from_the_stack_with_no_layer": -0.893}, "r2SCAN": {"vacuum_step_hafnia_less_silica_eV": -1.49, "slab_gap_eV": 2.713, "highest_filled_state_shares": {"Si": 0.04, "O": 0.95, "Hf": 0.0, "Ba": 0.01, "Li": 0.01}, "lowest_empty_state_shares": {"Si": 0.0, "O": 0.42, "Hf": 0.58, "Ba": 0.0, "Li": 0.0}, "threshold_shift_V": 0.329, "largest_force_left_eV_per_angstrom": 0.083, "dopants": {"Ba": {"effective_coordination_number": 5.14, "oxygen_bond_angstrom": 2.677, "share_of_its_oxygens_on_Si": 0.79, "share_of_its_oxygens_on_Hf": 0.26}, "Li": {"effective_coordination_number": 2.43, "oxygen_bond_angstrom": 1.882, "share_of_its_oxygens_on_Si": 0.82, "share_of_its_oxygens_on_Hf": 0.36}}, "Si_O_Si_bridges": 40, "oxygens_on_one_Si": 16, "O_O_bonds": 0}, "structure_from_the_learned_potentials": {"cell_angstrom": [10.5, 10.5, 29.0], "elements": "Si Si O O Si O Si O Si Si O O O O O O Si O O Si O O Si O O O O O Si O O O O Si O O Si Si O O Si O Si Si O O Si Si O O O O O O Si O O O O O O O Si O O Si O Si Si O O Si O O O O O O Hf O Hf O O O Hf O O O O O O O Hf O O Hf O O O Hf O Hf Hf Hf Hf O Hf O Hf Hf O Hf O O O O O Hf O O Hf Hf O O Hf Hf O O O O O O O O O Hf Hf O O O Hf O Hf Hf Ba Ba O O O Ba Li O O Li Li Li O Ba", "tags": "01010000111000011101111001001111111001100001110001010110001110011110111022211112211121111122122211112122122121122121211221212111121112221121111211111111111111", "positions_angstrom": [[4.026, 0.804, 6.228], [8.995, 4.054, 10.55], [7.85, 9.579, 5.382], [8.963, 7.425, 11.466], [6.425, 9.243, 6.14], [7.815, 1.216, 8.596], [9.622, 6.257, 6.057], [5.628, 2.714, 8.875], [1.182, 8.183, 15.539], [3.283, 3.899, 11.969], [4.522, 0.865, 14.346], [0.784, 2.546, 5.537], [5.471, 4.987, 5.588], [0.204, 5.222, 5.357], [9.85, 6.064, 7.676], [6.847, 7.156, 10.024], [6.998, 2.212, 9.603], [2.424, 10.299, 9.961], [6.724, 6.075, 7.649], [5.821, 6.469, 8.948], [10.236, 4.872, 9.924], [3.707, 3.495, 10.434], [0.905, 2.304, 10.975], [9.876, 7.841, 5.71], [8.093, 5.905, 5.548], [5.53, 3.054, 15.438], [2.8, 4.302, 5.476], [1.184, 4.244, 7.55], [7.537, 6.586, 11.443], [6.793, 1.63, 11.057], [1.735, 6.149, 9.091], [4.167, 3.063, 13.092], [9.425, 2.97, 18.898], [4.645, 3.923, 9.202], [5.456, 5.162, 9.812], [3.598, 0.368, 7.761], [8.024, 10.09, 8.505], [2.82, 7.463, 9.026], [2.369, 9.39, 12.503], [4.524, 2.376, 6.072], [1.084, 0.961, 5.84], [5.212, 10.276, 5.756], [9.383, 9.387, 5.952], [9.146, 9.045, 11.287], [9.808, 2.794, 11.213], [3.355, 5.402, 12.434], [1.238, 4.073, 5.938], [2.177, 0.593, 8.55], [4.113, 4.438, 7.729], [8.098, 3.006, 15.645], [6.049, 7.687, 5.741], [4.442, 7.221, 8.52], [2.629, 0.649, 5.36], [8.312, 9.5, 9.959], [6.792, 2.994, 16.539], [6.734, 9.429, 7.742], [9.28, 9.691, 7.557], [1.032, 0.646, 7.428], [7.965, 3.537, 9.464], [1.484, 1.993, 9.467], [2.053, 8.493, 8.085], [10.432, 10.447, 5.259], [4.257, 4.004, 6.171], [8.696, 9.779, 12.603], [8.165, 5.036, 11.551], [1.547, 10.01, 11.313], [0.24, 9.101, 10.815], [0.467, 5.274, 8.57], [4.238, 2.441, 14.602], [3.846, 6.494, 19.166], [0.88, 0.913, 11.802], [6.55, 6.152, 6.055], [5.515, 9.816, 22.929], [7.981, 8.397, 21.587], [2.965, 9.94, 23.042], [10.491, 8.062, 14.524], [7.241, 6.224, 15.677], [0.225, 1.2, 21.015], [2.622, 3.141, 17.415], [10.488, 9.967, 23.086], [9.817, 1.393, 22.733], [7.282, 10.255, 15.486], [1.29, 9.917, 19.322], [1.446, 1.368, 17.418], [9.584, 4.73, 22.6], [3.026, 7.735, 10.586], [6.388, 6.557, 19.048], [9.143, 6.525, 19.408], [1.533, 3.006, 19.368], [0.178, 8.313, 21.013], [3.076, 6.597, 22.97], [8.005, 4.545, 21.416], [5.122, 1.1, 18.884], [0.58, 3.056, 22.879], [8.45, 6.423, 23.06], [6.736, 10.001, 21.36], [6.642, 1.596, 17.487], [2.003, 9.617, 15.603], [3.831, 4.938, 17.208], [2.437, 6.446, 17.548], [5.545, 1.341, 21.124], [4.93, 8.204, 18.899], [4.22, 8.279, 22.481], [1.91, 3.052, 21.354], [5.28, 9.934, 15.594], [2.733, 8.306, 21.067], [1.621, 10.003, 21.436], [0.265, 4.791, 20.987], [4.272, 1.093, 22.733], [0.113, 1.442, 18.948], [1.194, 6.623, 19.234], [9.642, 8.072, 22.638], [0.39, 6.482, 22.942], [5.458, 4.91, 20.934], [2.81, 4.844, 21.126], [9.343, 5.243, 17.174], [5.798, 1.783, 23.741], [5.073, 4.888, 18.874], [6.002, 8.891, 17.304], [8.667, 3.002, 23.442], [6.946, 6.371, 21.543], [10.303, 4.778, 18.858], [8.056, 0.913, 22.012], [9.399, 10.361, 18.545], [4.339, 4.98, 22.635], [7.784, 6.361, 17.486], [6.712, 10.261, 19.347], [5.505, 8.269, 20.879], [4.25, 2.928, 18.826], [3.496, 3.057, 22.804], [0.841, 8.177, 17.221], [8.603, 8.246, 17.527], [1.326, 4.655, 17.44], [5.568, 6.809, 22.917], [2.75, 1.188, 21.212], [1.703, 6.507, 21.372], [7.704, 10.066, 17.472], [4.126, 0.616, 17.072], [6.028, 4.336, 23.421], [3.488, 8.257, 17.443], [2.454, 10.014, 17.588], [4.717, 8.658, 14.347], [10.197, 8.216, 18.892], [6.857, 2.85, 22.502], [4.923, 8.954, 11.646], [1.288, 6.788, 12.243], [2.937, 2.809, 15.472], [6.602, 4.247, 17.635], [3.995, 10.019, 19.303], [4.958, 6.064, 14.496], [0.327, 8.692, 8.494], [6.529, 6.951, 12.591], [1.713, 3.391, 11.883], [8.665, 4.788, 15.484], [2.907, 10.091, 14.055], [8.774, 8.658, 14.185], [2.175, 6.869, 15.525], [7.917, 1.589, 13.291]]}, "structure_after_r2SCAN": {"cell_angstrom": [10.5, 10.5, 29.0], "elements": "Si Si O O Si O Si O Si Si O O O O O O Si O O Si O O Si O O O O O Si O O O O Si O O Si Si O O Si O Si Si O O Si Si O O O O O O Si O O O O O O O Si O O Si O Si Si O O Si O O O O O O Hf O Hf O O O Hf O O O O O O O Hf O O Hf O O O Hf O Hf Hf Hf Hf O Hf O Hf Hf O Hf O O O O O Hf O O Hf Hf O O Hf Hf O O O O O O O O O Hf Hf O O O Hf O Hf Hf Ba Ba O O O Ba Li O O Li Li Li O Ba", "tags": "01010000111000011101111001001111111001100001110001010110001110011110111022211112211121111122122211112122122121122121211221212111121112221121111211111111111111", "positions_angstrom": [[4.026, 0.804, 6.228], [8.987, 4.034, 10.476], [7.85, 9.579, 5.382], [9.008, 7.318, 11.294], [6.425, 9.243, 6.14], [7.815, 1.216, 8.596], [9.622, 6.257, 6.057], [5.628, 2.714, 8.875], [1.166, 7.94, 15.317], [3.261, 3.781, 11.895], [4.527, 0.626, 14.098], [0.784, 2.546, 5.537], [5.471, 4.987, 5.588], [0.204, 5.222, 5.357], [9.85, 6.064, 7.676], [6.799, 7.144, 10.012], [7.037, 2.275, 9.558], [2.436, 10.284, 9.946], [6.724, 6.075, 7.649], [5.794, 6.449, 8.929], [10.264, 4.866, 9.937], [3.642, 3.433, 10.348], [0.869, 2.237, 10.93], [9.876, 7.841, 5.71], [8.093, 5.905, 5.548], [5.532, 2.775, 15.288], [2.8, 4.302, 5.476], [1.184, 4.244, 7.55], [7.554, 6.54, 11.379], [6.926, 1.818, 11.062], [1.724, 6.163, 9.08], [4.185, 2.921, 12.954], [9.398, 2.685, 18.634], [4.631, 3.908, 9.186], [5.421, 5.151, 9.816], [3.598, 0.368, 7.761], [8.024, 10.09, 8.505], [2.831, 7.456, 8.974], [2.276, 9.298, 12.443], [4.524, 2.376, 6.072], [1.084, 0.961, 5.84], [5.212, 10.276, 5.756], [9.383, 9.387, 5.952], [9.171, 8.938, 11.188], [9.788, 2.759, 11.132], [3.352, 5.284, 12.345], [1.238, 4.073, 5.938], [2.177, 0.593, 8.55], [4.113, 4.438, 7.729], [8.113, 2.746, 15.496], [6.049, 7.687, 5.741], [4.432, 7.192, 8.456], [2.629, 0.649, 5.36], [8.26, 9.486, 9.957], [6.799, 2.712, 16.373], [6.734, 9.429, 7.742], [9.28, 9.691, 7.557], [1.032, 0.646, 7.428], [8.019, 3.58, 9.306], [1.482, 1.964, 9.441], [2.065, 8.495, 8.051], [10.432, 10.447, 5.259], [4.257, 4.004, 6.171], [8.777, 9.616, 12.547], [8.126, 4.975, 11.483], [1.504, 9.94, 11.238], [0.236, 9.034, 10.647], [0.467, 5.274, 8.57], [4.267, 2.197, 14.409], [3.84, 6.22, 18.912], [0.78, 0.827, 11.725], [6.55, 6.152, 6.055], [5.479, 9.523, 22.676], [7.945, 8.103, 21.334], [2.93, 9.646, 22.79], [10.455, 7.822, 14.327], [7.247, 5.905, 15.491], [0.189, 0.93, 20.763], [2.603, 2.872, 17.18], [10.452, 9.674, 22.833], [9.781, 1.1, 22.48], [7.288, 9.998, 15.273], [1.253, 9.623, 19.09], [1.449, 1.083, 17.205], [9.548, 4.437, 22.347], [3.064, 7.71, 10.534], [6.379, 6.272, 18.86], [9.142, 6.238, 19.194], [1.489, 2.753, 19.114], [0.151, 8.011, 20.772], [3.041, 6.304, 22.717], [7.969, 4.252, 21.163], [5.096, 0.82, 18.651], [0.545, 2.763, 22.626], [8.414, 6.129, 22.808], [6.701, 9.708, 21.107], [6.644, 1.312, 17.308], [1.971, 9.376, 15.405], [3.824, 4.655, 16.964], [2.428, 6.171, 17.289], [5.509, 1.047, 20.871], [4.928, 7.934, 18.644], [4.184, 7.986, 22.228], [1.874, 2.759, 21.101], [5.274, 9.682, 15.365], [2.697, 8.013, 20.814], [1.586, 9.709, 21.183], [0.238, 4.498, 20.744], [4.236, 0.8, 22.48], [0.079, 1.16, 18.697], [1.188, 6.335, 18.98], [9.606, 7.778, 22.385], [0.354, 6.189, 22.689], [5.43, 4.586, 20.692], [2.774, 4.551, 20.873], [9.339, 4.974, 16.953], [5.762, 1.49, 23.488], [5.045, 4.604, 18.644], [6.011, 8.548, 17.029], [8.632, 2.709, 23.189], [6.91, 6.078, 21.29], [10.306, 4.484, 18.608], [8.02, 0.619, 21.759], [9.363, 10.087, 18.321], [4.304, 4.687, 22.382], [7.78, 6.085, 17.29], [6.64, 9.905, 19.09], [5.457, 7.986, 20.638], [4.212, 2.643, 18.597], [3.46, 2.764, 22.551], [0.841, 7.906, 16.996], [8.616, 7.957, 17.294], [1.316, 4.384, 17.17], [5.533, 6.516, 22.664], [2.714, 0.895, 20.959], [1.668, 6.213, 21.119], [7.684, 9.751, 17.237], [4.136, 0.319, 16.842], [5.992, 4.042, 23.168], [3.49, 7.982, 17.198], [2.438, 9.731, 17.375], [4.691, 8.409, 14.155], [10.188, 7.932, 18.656], [6.821, 2.556, 22.249], [4.927, 8.921, 11.596], [1.289, 6.668, 12.096], [2.929, 2.486, 15.254], [6.596, 3.958, 17.465], [3.956, 9.739, 19.063], [4.989, 5.849, 14.298], [0.335, 8.628, 8.475], [6.636, 6.958, 12.582], [1.693, 3.273, 11.876], [8.641, 4.538, 15.284], [2.772, 10.118, 13.936], [8.706, 8.408, 14.024], [2.16, 6.629, 15.283], [8.189, 1.451, 13.181]]}, "run_times": ["melt and quench of 2 cells with the learned potential PET-MAD, 64 runs (158 atoms): 1,966 to 4,964 s each on 4 vCPUs (AMD EPYC, Intel Xeon).", "r²SCAN relaxation, 126 runs (158 atoms): 101 to 1,729 s each on 16 vCPUs (AMD EPYC, Intel Xeon).", "HSE06 single point, 4 runs (158 atoms): 410 to 620 s each on 16 vCPUs (AMD EPYC)."]}